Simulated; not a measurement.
{"property": "core-level binding energies and their shifts (XPS)", "surface": "bare Cu(111)", "species": "W(NtBu)2(NMe2)2 (bis(tert-butylimido)bis(dimethylamido)tungsten), adsorbed whole. 3 of its N are each bonded to 1 Cu of the surface.", "structure_from": "r²SCAN+rVV10 in our DFT code relaxed it, after a search with a learned potential. It's the lowest structure found in which the adsorbate stays whole, and its reactions, which may lead lower, weren't searched for. In that functional it lies at -1.79 eV from the clean slab and the free adsorbate.", "series": ["Core levels after adsorption of compounds of W on bare Cu(111), changing the ligands", "Core levels after adsorption of W(NtBu)2(NMe2)2 on the close-packed faces of bare metals, changing the metal", "Core levels after adsorption of W(NtBu)2(NMe2)2 on the metals, nitrides and oxides that meet in selective deposition, changing the surface"], "slab": "The slab was cut from the bulk crystal, with 4 atomic layers. The lowest 2 are held at the bulk's places. Its pattern was then repeated in a wider cell. Here its cell has 108 Cu, W, 12 C, 4 N and 30 H in all, on 1.48 nm², which makes 0.67 of the added species per nm².", "definition": "A binding energy is the energy that takes one electron out of that atom's core shell, with the other electrons relaxed and the nuclei held, as in the main line of an X-ray photoelectron spectrum (XPS). It counts from the Fermi level. For a shift from a gas, the clean face's work function is added. A shift is this line less the other, so that a positive one is a higher binding energy. Its initial-state part is the change in the depth of the shell's Kohn–Sham level without a hole, and its final-state part is the rest, which is negative where the hole is better screened. Satellites, multiplets and vibrations are left out.", "method": "Plane-wave PAW DFT in VASP 6.6.1, in r²SCAN, RPBE and PBEsol, all on that one structure, with a cutoff of 450 eV, real-space projectors, Gaussian smearing of 0.15 eV, a shifted 3×3 mesh, and the Coulomb kernel cut off across the vacuum. The PAW files are Cu, W_sv_GW, C, N_GW and H. Each energy is the difference of two self-consistent total energies, with and without the hole (ΔSCF). The hole is spherical and has no spin, and the rest of the core is frozen. The runs have no spin. The electron goes to the Fermi level. Our own classical correction, for a charge and its mirror image with the calculated dipole, takes out the repulsion of the hole's periodic images. Charges are Bader's, from critic2, and count the hole's own. They're only a rough guide to a shift, since a hole makes its atom's basin swell, and the border between two atoms of one element moves easily. So a species' gain of Bader electrons overstates what the hole draws from the slab, most of all where its atom is bonded to the surface. A bond here is a distance within about 0.4 Å of the sum of two covalent radii.", "scale": "The calculation gives only differences, so each functional is made to match one measured line of each element, which no shift depends on: W 4f7/2 at 31.4 eV from the Fermi level in tungsten (as given by the X-Ray Data Booklet); N 1s at 405.52 eV in NH3 gas (as given by Jana and Herbert, 2023); C 1s at 290.84 eV in CH4 gas (as given by Wang and Chong, 2025); Cu 2p3/2 at 932.7 eV from the Fermi level in copper (as given by the X-Ray Data Booklet).", "known_errors": "Our lab check was on faces of metals, clean and with atoms or small molecules. r²SCAN missed 19 measured shifts of the substrate's own top atoms by 0.07 eV on average, or 20% of their mean size (RPBE by 0.06 eV and PBEsol by 0.06 eV), and by 0.1 at most, and had the right sign in 15 of the 15 of 0.2 eV or more. It missed 34 binding energies by 0.20 eV on average, or 0.05% (RPBE by 0.26 eV and PBEsol by 0.27 eV), and by 0.7 at most. In a change of those from one species or surface to another it missed by 0.29 eV, or 23% of the changes' mean size. That met our own marks. It had no case like this one, with such a species on this sort of substrate, so these values' errors may be larger. A transition metal's own line in a compound is less sure: r²SCAN missed 6 measured shifts of Ti, Cr, Fe and Co between gases by 0.45 eV on average, or 18% (HSE06 by 0.30 eV). The scale of W is set in a metallic crystal, and carries over to other materials less well. On such scales r²SCAN's binding energies of gases were off from measurements by -0.1 to +0.1 eV for Sn, -1.2 to -0.3 eV for Ti, -1.1 to -0.3 eV for Cr, +0.3 to +0.4 eV for Fe and +0.2 to +0.9 eV for Co (at most 0.3%), and no other element was tested. A distance between such a line and another element's has that error too, and shifts between like compounds should be surer. On the molecules by which we chose the PAW files, r²SCAN's shifts differed on average from those of all-electron PySCF, whose whole core relaxes, by 0.07 eV for W (1%; 4 molecules; 0.03 eV in the final-state part alone), 0.04 eV for N (1%; 8 molecules; 0.02 eV in the final-state part alone), 0.05 eV for C (1%; 10 molecules; 0.03 eV in the final-state part alone) and 0.09 eV for Cu (16%; 3 molecules; 0.10 eV in the final-state part alone). In tests on Al, Cu or Ru, a line moved by 0.02 eV on average and 0.07 at most with the holes twice as far apart, at the same coverage (6 holes, in PBEsol); by 0.01 eV on average and 0.02 at most with a finer k-mesh (6 holes, in PBEsol); by 0.04 eV on average and 0.14 at most with a cutoff of 600 eV and exact projectors (6 holes, in r²SCAN). At the top of a tall species the holes' distance moved one by 0.11 eV. No thicker slab of a metal was tested. No shift of a surface species from a free molecule was checked against measurements, and such a one also has the error of the face's vacuum level. The lines are for this coverage, and include the field of the species in the other cells. In three PBEsol tests outside metals, a quarter of the coverage moved a line by 0.14 to 0.37 eV, or 14 to 27% of the species' change to the vacuum level. A line also depends on its structure: bonds 0.02 Å shorter moved one molecule's Hf 4f by 0.22 eV.", "substrate": {"about": "Its own lines are of a hole in a supercell of 64 atoms of the bulk crystal, at the slab's calculated lattice. The scales' crystals have lattices of their own, so even a pure metal's line can differ a little from the one that sets its scale.", "binding_energy_eV": {"Cu 2p3/2": {"r²SCAN": 932.8, "RPBE": 932.81, "PBEsol": 932.81}}, "clean_face's_work_function_eV": {"r²SCAN": 4.85, "RPBE": 4.61, "PBEsol": 4.92}, "work_function_with_the_species_in_r²SCAN_eV": 3.28}, "lines": [{"line": "W 4f7/2", "atom": "W1", "which_is": "W in W(NtBu)2(NMe2)2, bonded to 4 N", "atoms_like_it_with_itself": 1, "bond_lengths_ang": {"N": [1.76, 1.8, 2.06, 2.06]}, "height_over_the_clean_face's_outermost_heavy_atom_ang": 2.8, "binding_energy_eV": {"r²SCAN": 33.16, "RPBE": 33.03, "PBEsol": 32.95}, "shifts": [{"from": "free W(NtBu)2(NMe2)2's W bonded to 4 N", "eV": {"r²SCAN": -0.13, "RPBE": -0.23, "PBEsol": 0.0}, "initial-state_part_in_r²SCAN_eV": 2.07, "final-state_part_in_r²SCAN_eV": -2.2}], "in_r²SCAN": {"bader_charge_without_and_with_the_hole_e": [2.25, 1.85], "species'_gain_of_bader_electrons_with_the_hole": 0.93, "correction_for_the_hole's_images_already_included_eV": -0.01}}, {"line": "N 1s", "atom": "N2", "which_is": "N in W(NtBu)2(NMe2)2, bonded to 2 C and W, and to Cu of the surface", "atoms_like_it_with_itself": 2, "bond_lengths_ang": {"C": [1.47, 1.47], "W": [2.06], "surface Cu": [2.1]}, "height_over_the_clean_face's_outermost_heavy_atom_ang": 2.3, "binding_energy_eV": {"r²SCAN": 398.66, "RPBE": 398.71, "PBEsol": 398.82}, "shifts": [{"from": "free W(NtBu)2(NMe2)2's N bonded to 2 C and W", "eV": {"r²SCAN": 0.19, "RPBE": 0.06, "PBEsol": 0.25}, "initial-state_part_in_r²SCAN_eV": 2.27, "final-state_part_in_r²SCAN_eV": -2.08}], "in_r²SCAN": {"bader_charge_without_and_with_the_hole_e": [-1.21, -1.18], "species'_gain_of_bader_electrons_with_the_hole": 0.62, "correction_for_the_hole's_images_already_included_eV": -0.01}}, {"line": "C 1s", "atom": "C3", "which_is": "C in W(NtBu)2(NMe2)2, bonded to 3 H and N", "atoms_like_it_with_itself": 4, "bond_lengths_ang": {"H": [1.09, 1.1, 1.1], "N": [1.47]}, "height_over_the_clean_face's_outermost_heavy_atom_ang": 2.8, "binding_energy_eV": {"r²SCAN": 285.48, "RPBE": 285.47, "PBEsol": 285.39}, "shifts": [{"from": "free W(NtBu)2(NMe2)2's C bonded to 3 H and N", "eV": {"r²SCAN": -0.53, "RPBE": -0.7, "PBEsol": -0.53}, "initial-state_part_in_r²SCAN_eV": 1.61, "final-state_part_in_r²SCAN_eV": -2.14}], "in_r²SCAN": {"bader_charge_without_and_with_the_hole_e": [0.28, -0.8], "species'_gain_of_bader_electrons_with_the_hole": 0.53, "correction_for_the_hole's_images_already_included_eV": -0.02}}, {"line": "N 1s", "atom": "N4", "which_is": "N in W(NtBu)2(NMe2)2, bonded to C and W, and to Cu of the surface", "atoms_like_it_with_itself": 1, "bond_lengths_ang": {"C": [1.47], "W": [1.8], "surface Cu": [2.34]}, "height_over_the_clean_face's_outermost_heavy_atom_ang": 2.6, "binding_energy_eV": {"r²SCAN": 397.57, "RPBE": 397.59, "PBEsol": 397.76}, "shifts": [{"from": "free W(NtBu)2(NMe2)2's N bonded to C and W", "eV": {"r²SCAN": 0.36, "RPBE": 0.23, "PBEsol": 0.41}, "initial-state_part_in_r²SCAN_eV": 2.39, "final-state_part_in_r²SCAN_eV": -2.03}], "in_r²SCAN": {"bader_charge_without_and_with_the_hole_e": [-1.15, -1.11], "species'_gain_of_bader_electrons_with_the_hole": 0.72, "correction_for_the_hole's_images_already_included_eV": -0.01}}, {"line": "N 1s", "atom": "N5", "which_is": "N in W(NtBu)2(NMe2)2, bonded to C and W", "atoms_like_it_with_itself": 1, "bond_lengths_ang": {"C": [1.44], "W": [1.76]}, "height_over_the_clean_face's_outermost_heavy_atom_ang": 4.4, "doubt": "The hole draws much of an electron from the slab, although it lies over 4 Å above the surface. That state may be weak in a spectrum, whose main line would then lie higher.", "binding_energy_eV": {"r²SCAN": 397.31, "RPBE": 397.32, "PBEsol": 397.51}, "shifts": [{"from": "free W(NtBu)2(NMe2)2's N bonded to C and W", "eV": {"r²SCAN": 0.1, "RPBE": -0.05, "PBEsol": 0.15}, "initial-state_part_in_r²SCAN_eV": 2.09, "final-state_part_in_r²SCAN_eV": -1.99}], "in_r²SCAN": {"bader_charge_without_and_with_the_hole_e": [-1.17, -1.13], "species'_gain_of_bader_electrons_with_the_hole": 0.8, "correction_for_the_hole's_images_already_included_eV": -0.03}}, {"line": "C 1s", "atom": "C6", "which_is": "C in W(NtBu)2(NMe2)2, bonded to N and 3 C", "atoms_like_it_with_itself": 2, "bond_lengths_ang": {"N": [1.47], "C": [1.53, 1.53, 1.53]}, "height_over_the_clean_face's_outermost_heavy_atom_ang": 3.5, "binding_energy_eV": {"r²SCAN": 286.25, "RPBE": 286.25, "PBEsol": 286.28}, "shifts": [{"from": "free W(NtBu)2(NMe2)2's C bonded to N and 3 C", "eV": {"r²SCAN": 0.11, "RPBE": -0.06, "PBEsol": 0.09}, "initial-state_part_in_r²SCAN_eV": 1.68, "final-state_part_in_r²SCAN_eV": -1.57}], "in_r²SCAN": {"bader_charge_without_and_with_the_hole_e": [0.41, -0.67], "species'_gain_of_bader_electrons_with_the_hole": 0.53, "range_of_the_like_atoms'_initial-state_shifts_from_this_one_eV": [0.0, 0.25], "correction_for_the_hole's_images_already_included_eV": -0.05}}, {"line": "C 1s", "atom": "C7", "which_is": "C in W(NtBu)2(NMe2)2, bonded to 3 H and C", "atoms_like_it_with_itself": 6, "bond_lengths_ang": {"H": [1.09, 1.09, 1.09], "C": [1.53]}, "height_over_the_clean_face's_outermost_heavy_atom_ang": 4.9, "doubt": "With a hole in every cell the work function is under 2 eV, so the species probably draws too many electrons. In one such test, putting the holes twice as far apart cut those by 30%, and the line by 0.11 eV. The hole draws much of an electron from the slab, although it lies over 4 Å above the surface. That state may be weak in a spectrum, whose main line would then lie higher.", "binding_energy_eV": {"r²SCAN": 285.21, "RPBE": 285.27, "PBEsol": 285.18}, "shifts": [{"from": "free W(NtBu)2(NMe2)2's C bonded to 3 H and C", "eV": {"r²SCAN": 0.21, "RPBE": 0.06, "PBEsol": 0.21}, "initial-state_part_in_r²SCAN_eV": 1.6, "final-state_part_in_r²SCAN_eV": -1.39}], "in_r²SCAN": {"bader_charge_without_and_with_the_hole_e": [0.02, -1.1], "species'_gain_of_bader_electrons_with_the_hole": 0.57, "range_of_the_like_atoms'_initial-state_shifts_from_this_one_eV": [-0.15, 0.25], "correction_for_the_hole's_images_already_included_eV": -0.12}}, {"line": "Cu 2p3/2", "atom": "Cu8", "which_is": "surface Cu bonded to 9 Cu, and to N of the species", "atoms_like_it_with_itself": 1, "bond_lengths_ang": {"Cu": "2.52 to 2.71", "species N": [2.34]}, "height_over_the_clean_face's_outermost_heavy_atom_ang": 0.3, "binding_energy_eV": {"r²SCAN": 932.54, "RPBE": 932.54, "PBEsol": 932.53}, "shifts": [{"from": "the substrate's own line", "eV": {"r²SCAN": -0.26, "RPBE": -0.27, "PBEsol": -0.28}, "initial-state_part_in_r²SCAN_eV": -0.33, "final-state_part_in_r²SCAN_eV": 0.07}], "in_r²SCAN": {"bader_charge_without_and_with_the_hole_e": [0.09, 0.59], "correction_for_the_hole's_images_already_included_eV": 0.0}}, {"line": "Cu 2p3/2", "atom": "Cu9", "which_is": "surface Cu bonded to 9 Cu, and to N of the species", "atoms_like_it_with_itself": 2, "bond_lengths_ang": {"Cu": "2.53 to 2.67", "species N": [2.1]}, "height_over_the_clean_face's_outermost_heavy_atom_ang": 0.3, "binding_energy_eV": {"r²SCAN": 932.69, "RPBE": 932.69, "PBEsol": 932.7}, "shifts": [{"from": "the substrate's own line", "eV": {"r²SCAN": -0.12, "RPBE": -0.12, "PBEsol": -0.11}, "initial-state_part_in_r²SCAN_eV": 0.04, "final-state_part_in_r²SCAN_eV": -0.16}], "in_r²SCAN": {"bader_charge_without_and_with_the_hole_e": [0.09, 0.58], "correction_for_the_hole's_images_already_included_eV": 0.0}}], "agreement_of_the_functionals": {"shifts_whose_sign_they_agree_on": 4, "shifts_whose_sign_they_disagree_on": 0, "other_shifts_within_0.1_eV_of_zero_in_one_or_more": 5, "their_mean_span": "0.15 eV, or 66% of the shifts' mean size"}, "clean_face's_top_atoms'_binding_energies_in_r²SCAN_eV": ["Cu bonded to 9 Cu, 0.0 Å deep: 932.48", "Cu bonded to 12 Cu, 2.0 Å deep: 932.77"], "structure": {"about": "In Å, with z along the outward normal. The atoms with lines are numbered, and the rest of the species and the slab's nearest atoms follow.", "cell_ang": [[13.081, 0.0, 0.0], [-6.541, 11.329, 0.0], [0.0, 0.0, 24.0]], "atoms": ["W1 0.00 0.00 0.00", "N2 -1.98 -0.35 -0.46", "C3 0.96 2.80 0.05", "N4 0.88 -1.56 -0.10", "N5 -0.26 0.45 1.68", "C6 1.46 -2.63 0.72", "C7 1.48 -2.20 2.19", "Cu8 0.83 -1.49 -2.44", "Cu9 -1.43 -0.19 -2.49", "C 0.61 -3.89 0.59", "C 2.89 -2.90 0.28", "H 0.53 -4.20 -0.46", "H -0.40 -3.73 0.97", "H 1.07 -4.72 1.14", "H 3.50 -2.00 0.29", "H 3.36 -3.64 0.94", "H 2.91 -3.33 -0.73", "H 0.48 -1.97 2.54", "H 2.11 -1.31 2.31", "H 1.90 -3.01 2.80", "C 0.79 1.01 3.81", "C -0.53 0.91 3.02", "C -1.47 -0.08 3.72", "C -1.20 2.29 2.98", "H 1.26 0.03 3.90", "H 1.48 1.69 3.30", "H 0.59 1.40 4.81", "H -2.43 -0.14 3.20", "H -1.03 -1.08 3.76", "H -1.66 0.25 4.75", "H -0.54 3.03 2.53", "H -1.43 2.62 4.00", "H -2.12 2.26 2.41", "N 1.36 1.48 -0.45", "C 2.72 1.20 0.03", "H 1.57 3.58 -0.41", "H -0.08 3.01 -0.18", "H 1.11 2.83 1.14", "H 3.09 0.25 -0.38", "H 2.73 1.14 1.13", "H 3.40 2.00 -0.28", "C -2.49 -1.63 0.04", "C -2.86 0.71 0.02", "H -1.90 -2.47 -0.35", "H -3.53 -1.77 -0.27", "H -2.45 -1.66 1.14", "H -2.46 1.70 -0.23", "H -2.98 0.64 1.11", "H -3.85 0.63 -0.44", "Cu 0.86 1.12 -2.48", "Cu 3.01 -2.73 -2.78", "Cu 0.81 -3.99 -2.78", "Cu -3.60 1.09 -2.82", "Cu 3.02 -0.21 -2.80", "Cu -1.37 -2.74 -2.80", "Cu -5.72 -7.69 -2.81", "Cu -3.59 -1.46 -2.82", "Cu 0.08 -0.18 -4.54", "Cu -1.37 2.35 -2.77", "Cu -3.51 -8.97 -2.82", "Cu -2.08 1.05 -4.77", "Cu -2.07 -1.42 -4.77", "Cu 0.10 -2.67 -4.76", "Cu 2.23 -1.44 -4.76", "Cu -3.54 6.09 -2.77", "Cu -3.54 -6.47 -2.76", "Cu -5.75 -0.19 -2.76", "Cu 5.18 -3.97 -2.77", "Cu -1.37 -5.23 -2.76", "Cu -7.90 1.07 -2.78", "Cu 0.81 -6.49 -2.76", "Cu -3.55 -3.98 -2.77", "Cu -3.55 3.59 -2.76"]}, "run_times": ["the ground state of a slab in VASP, in PBEsol and then RPBE and then r²SCAN (155 atoms): 7,862 s on 16 vCPUs (AMD EPYC).", "a core hole of a slab in VASP, in PBEsol and then RPBE and then r²SCAN, 9 runs (155 atoms): 4,299 to 10,553 s each on 16 vCPUs (AMD EPYC, Intel Xeon)."]}